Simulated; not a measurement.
{"formula": "La6NiGa2", "space_group": "P-62m", "property": "orbital make-up of the electronic states", "method": {"name": "r²SCAN, with Löwdin's projections of the states", "program": "our DFT code", "known_error": "In our tests on 61 crystals, our DFT code and VASP agreed within 0.05 eV on a centre and 1 point on a share nine times in ten, but another choice of orbitals often changes a share by 10 to 60% of itself, and typically moves a centre by 0.1 eV, or by 0.3 for an early metal's d and 0.7 for a metal's p."}, "notes": ["Our DFT code projects the states on free atoms' orbitals, made orthogonal by Löwdin's method, and our own script averages over energy, so counts and shares are approximate.", "A shell's centre is the mean energy of the middle 80% of its filled states, over all its element's atoms, and its marks are the means around their 10% and 90% points. Its count includes its share of the bonds, so a formally empty shell has one too.", "Energies are from the Fermi level, and states are counted down to −12 eV, or −17 for La 5d, Ga 4s and Ga 4p. A shell may have gaps between its marks, so its centre is a mean and needn't be a level. Weight in a distant band can pull a mark far out, and the centre too.", "Densities of states are of both spins, and are converged to about 5%, except beside narrow peaks and in dips. Those at the Fermi level are averaged over about 0.1 eV, so beside a steep edge they take in its tail.", "The rest of the states lies in shells that aren't named, such as most elements' outer s, or in no orbital, as between the atoms. Most metals' empty p shells aren't projected on, so their neighbours' counts and shares take in part of that weight.", "The d shell of La is wide enough to take in part of the neighbours' states, so its weight in the filled states and at the Fermi level can be too high.", "The f shell of La is empty in the free atom, so its count is mixed in from other states, and its weight in the filled states and at the Fermi level depends much on the projection."], "values": {"filled_shells": {"La 5d": {"electrons_per_atom": 2.3, "centre_eV": -1.28, "lower_mark_eV": -3.9, "upper_mark_eV": -0.2}, "La 4f": {"electrons_per_atom": 0.1, "centre_eV": -0.97, "lower_mark_eV": -2.7, "upper_mark_eV": -0.1}, "Ni 3d": {"electrons_per_atom": 8.8, "centre_eV": -2.14, "lower_mark_eV": -2.4, "upper_mark_eV": -1.4}, "Ga 4s": {"electrons_per_atom": 1.2, "centre_eV": -5.76, "lower_mark_eV": -6.2, "upper_mark_eV": -4.7}, "Ga 4p": {"electrons_per_atom": 2.0, "centre_eV": -1.23, "lower_mark_eV": -2.2, "upper_mark_eV": -0.4}}, "states_at_the_fermi_level_per_eV_per_atom": 0.89, "mean_states_per_eV_per_atom_in_ranges_from_the_fermi_level": {"−1.5 to 0 eV": 1.01, "−0.3 to 0 eV": 1.11, "0 to 0.3 eV": 1.13, "0 to 1.5 eV": 1.22}, "shares_at_the_fermi_level_percent": {"La 5d": 66, "Ga 4p": 13, "La 4f": 8, "Ni 3d": 2, "Ga 4s": 1, "the rest": 10}, "states_at_the_fermi_level_per_eV_per_atom_of_its_element": {"La 5d": 0.88, "La 4f": 0.11, "Ni 3d": 0.16, "Ga 4s": 0.033, "Ga 4p": 0.52}}, "structure": {"cell": {"a": 8.653, "c": 3.986}, "sites": [["La", "3f", 0.4148, 0, 0], ["La", "3g", 0.7628, 0, 0.5], ["Ni", "1a", 0, 0, 0], ["Ga", "2d", "1/3", "2/3", 0.5]], "relaxed_in": "r²SCAN", "starting_structure": "a calculated one from the Alexandria database"}, "ground_state": {"method": "r²SCAN", "program": "our DFT code", "energy_above_hull_meV_per_atom": 42, "magnetic_order": "none"}, "notes_on_the_results": {"notes": ["Within 1.5 eV of the Fermi level the density of states, per eV and atom and averaged over about 0.1 eV, is highest (1.51) at +0.30 eV. Within 1.5 eV of the Fermi level it is lowest (0.66) at −1.00 eV."]}, "run_times": {"this_property": ["Our DFT code, r²SCAN single point with density of states (9 atoms, 225 k-points, 1,377-point k-mesh for the density of states): 30 s on 16 vCPUs (AMD EPYC)."]}}